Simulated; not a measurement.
{"formula": "Sr2ZnN2", "space_group": "I4/mmm", "property": "self-trapping of a carrier as a small polaron", "of": {"carrier": "hole"}, "method": {"name": "r²SCAN supercell at one k-point, searched from several distortions in PBEsol, with the carrier's self-interaction avoided by taking its energy from an orbital of the distorted, neutral cell and its forces from a run with a twentieth of it", "program": "VASP 6.6.1, with our DFT code for the permittivities", "known_error": "In 34 cases in oxides and halides, of which only three were free holes, it agreed with measurement on whether a carrier traps itself."}, "notes": ["A starting distortion around a single atom was calculated for N, and for no other element.", "The remaining notes are on the crystal's structure and ground state.", "The gap in r²SCAN is typically 20 to 30% too narrow, by our tests."], "values": {"trapping_energy_eV": 0.0}, "structure": {"cell": {"a": 3.853, "c": 12.773}, "sites": [["Sr", "4e", 0, 0, 0.3415], ["Zn", "2a", 0, 0, 0], ["N", "4e", 0, 0, 0.1425]], "relaxed_in": "r²SCAN", "starting_structure": "a measured one from the Crystallography Open Database"}, "ground_state": {"method": "r²SCAN", "program": "our DFT code", "energy_above_hull_meV_per_atom": 0, "magnetic_order": "none"}, "notes_on_the_results": {"notes": ["The supercell has 60 atoms, and its images lie 10.9 Å apart. In that cell, at one mean-value k-point, away from Γ, VASP relaxed one starting distortion with PBEsol, in which it never bound the hole, and then that one with r²SCAN. In r²SCAN, at that k-point, the undistorted cell's highest filled orbital is 83% on N, 10% on Zn and 7% on Sr, counting only what lies within spheres about the atoms.", "No self-trapped hole was found. From the likeliest starting structure it spread too far to count as localised in both functionals, even when the forces that it exerts on the atoms were artificially increased. So the trapping energy is given as 0. A large polaron, wider than the cell, isn't ruled out."]}, "run_times": {"this_property": ["Our DFT code, r²SCAN single point (5 atoms, 100 k-points): 5 s on 4 vCPUs (AMD EPYC).", "Our DFT code, r²SCAN DFPT Γ-point phonons, permittivity and Born charges with their ground state (5 atoms, 243 k-points, further k-points of its own for the field's response): 18 s on 16 vCPUs (AMD EPYC).", "pydefect, finite-size charge corrections: 4 s on 4 vCPUs (Intel Xeon)."]}}